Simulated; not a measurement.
{"formula": "MoP2O8", "space_group": "P2_12_12", "property": "relaxed structure and formation energy", "method": {"name": "r²SCAN+rVV10", "program": "dft", "known_error": "On layered crystals in our tests, it missed measured formation enthalpies by 0.08 eV per atom and volumes by 1.9% on average. Its competing phases and elements may have used one too. Put on one zero, their energies agreed within 0.13 meV per atom in nine of ten, but about one magnetic run in fifty ended in another state."}, "notes": ["A learned potential took the relaxation's first steps, and DFT finished it. No distortion of lower symmetry was looked for, except any that an order of spins or orbitals brings, so the crystal may be unstable against one.", "The hull is built from a list of measured and predicted phases of these elements, in the same method. Most of those were relaxed by a learned potential and then loosely by DFT, which in a few left the potential's cell as it was.", "In our tests the cohesive energies of 22 transition metals missed by 0.4 eV per atom on average, and a compound carries its elements' errors in proportion.", "A label such as O1 counts that element's sites, in the structure's order.", "The formation energy is relative to bcc Mo, black P (measured enthalpies usually start from red P or else from white P, which lies higher) and O₂ molecules.", "The relaxed crystal is itself among the listed phases, one from the Materials Project.", "In a wide-gap oxide of Ti, V, Nb, Ta, Mo or W, the gap in r²SCAN+rVV10 is typically 0 to 15% below the measured edge of absorption, by our tests."], "structure": {"cell": {"a": 4.89, "b": 7.315, "c": 7.616}, "sites": [["Mo", "2a", 0, 0, 0.2112], ["P", "4c", 0.2434, 0.8875, 0.6406], ["O", "2a", 0, 0, 0.7256], ["O", "2b", 0, 0.5, 0.2941], ["O", "4c", 0.2144, 0.8886, 0.0766], ["O", "4c", 0.2214, 0.8792, 0.4466], ["O", "4c", 0.2515, 0.2079, 0.2644]], "relaxed_in": "r²SCAN+rVV10", "before_relaxation": {"source": "a calculated one from the Alexandria database", "space_group": "P2_12_12", "cell": {"a": 4.962, "b": 7.509, "c": 8.068}, "sites": [["Mo", "2a", 0, 0, 0.229], ["P", "4c", 0.2438, 0.8905, 0.6391], ["O", "2a", 0, 0, 0.7217], ["O", "2b", 0, 0.5, 0.2978], ["O", "4c", 0.2174, 0.8928, 0.0987], ["O", "4c", 0.2217, 0.8861, 0.4544], ["O", "4c", 0.2473, 0.2133, 0.2723]]}}, "values": {"formation_energy_eV_per_atom": -2.216, "energy_above_hull_meV_per_atom": 0, "cohesive_energy_eV_per_atom": 5.48, "band_gap_eV": 3.98, "gap_is_direct": false, "least_direct_gap_eV": 4.02, "density_g_per_cm3": 3.49, "volume_Å3_per_atom": 12.38, "magnetic_order": "none", "dimensions_of_bonding": 2, "is_polar": false, "nearest_neighbours_Å": {"P–O": 1.48, "Mo–O": 1.68}, "neighbours": {"Mo": "6 O (2 at 1.68, 2 at 2.00 and 2 at 2.27 Å, the nearest two 105° apart) [MoO₆ octahedron, uneven bonds, angles 76 to 105°]", "P": "4 O at 1.48 to 1.59 Å", "O1 and O2": "2 P at 1.58 to 1.59 Å (132 to 143° apart)", "O3": "1 Mo at 1.68 Å", "O4": "1 P at 1.48 Å and 1 Mo at 2.27 Å (P–O–Mo 144°)", "O5": "1 P at 1.50 Å and 1 Mo at 2.00 Å (P–O–Mo 141°)"}, "lowest_mixture_of_other_formulas": [{"formula": "Mo2O3(PO4)2", "space_group": "Pnma", "share_of_atoms": 0.682, "formation_energy_eV_per_atom": -2.215, "structure_is_by_analogy": true}, {"formula": "P2O5", "space_group": "Pnma", "share_of_atoms": 0.318, "formation_energy_eV_per_atom": -2.163, "structure_is_from": "the Materials Project"}], "energy_above_that_mixture_meV_per_atom": -18}, "notes_on_the_results": {"notes": ["Through its 6 O, Mo shares corners with 4 P. Through its 4 O, P shares corners with 2 Mo and 2 P (P–O–P 132 to 143°).", "The strongest bonds, judged by their lengths, form layers, and the shortest contact between those is O–O at 2.92 Å.", "Another structure of this formula, one built by analogy with a form of WP₂O₈, in space group C2/m, lies 5 meV per atom above the crystal, which counts as a tie, and its volume is about 3% smaller.", "No moments survive from a start with parallel spins.", "The band gap is indirect, from Γ to a point near k = (0.47, 0, 0.44). The least direct gap lies at a point near k = (0.43, 0, 0.5). Here k is in the reciprocal axes of the conventional cell."]}, "run_times": {"relaxation_and_ground_state": ["The learned potential PET-MAD, first guess at the structure, which DFT may not use (22 atoms): 22 s on 4 vCPUs (AMD EPYC).", "r²SCAN+rVV10 single point (22 atoms, 54 k-points, spin-polarised): 14 s on 16 vCPUs (AMD EPYC).", "r²SCAN+rVV10 relaxation, 2 runs (22 atoms): 28 s (54 k-points, 11 steps) and 28 s (144 k-points, 2 steps) on 16 vCPUs (AMD EPYC).", "r²SCAN+rVV10 single point with band energies (22 atoms, 54 k-points, bands at 69 k-points): 16 s on 16 vCPUs (AMD EPYC).", "r²SCAN+rVV10 single point with band energies, 2 runs (22 atoms, 54 k-points): 20 s (bands at 12 k-points) and 22 s (bands at 8 k-points) on 4 vCPUs (AMD EPYC).", "Together these used 27 vCPU-minutes."]}}